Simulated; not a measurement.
{"formula": "CuZn2F6", "space_group": "P4_2/mnm", "property": "relaxed structure and formation energy", "method": {"name": "r²SCAN", "program": "dft", "known_error": "On oxides and halides in our tests, it missed measured formation enthalpies by 0.07 eV per atom and volumes by 1% on average. Its competing phases and elements may have used any of our builds. Put on one zero, their energies agreed within 0.13 meV per atom in nine of ten, but about one magnetic run in fifty ended in another state."}, "notes": ["A learned potential took the relaxation's first steps, and DFT finished it. No distortion of lower symmetry was looked for, except any that an order of spins or orbitals brings, so the crystal may be unstable against one.", "The hull is built from a list of measured and predicted phases of these elements, in the same method. Most of those were relaxed by a learned potential and then loosely by DFT, which in a few left the potential's cell as it was.", "In our tests the cohesive energies of 22 transition metals missed by 0.4 eV per atom on average, and a compound carries its elements' errors in proportion.", "A label such as F1 counts that element's sites, in the structure's order.", "The formation energy is relative to fcc Cu, hcp Zn and F₂ molecules.", "Our list of phases has no other structure of this formula, so none was compared.", "Its gap is called direct or indirect in the zone of the magnetic cell, which is twice as large as the crystal's primitive cell and folds its bands.", "r²SCAN can choose the wrong magnetic order, or give one to a crystal that really has none."], "caution": "Some of these results are doubtful; see the notes after them.", "values": {"formation_energy_eV_per_atom": -2.319, "energy_above_hull_meV_per_atom": 20, "cohesive_energy_eV_per_atom": 3.66, "band_gap_eV": 1.11, "gap_is_direct": true, "least_direct_gap_eV": 1.11, "density_g_per_cm3": 5.0, "volume_Å3_per_atom": 11.37, "magnetic_order": "antiferromagnetic", "kind_of_order_is_decided_in_this_method": true, "net_moment_μB_per_formula_unit": 0.0, "dimensions_of_bonding": 3, "is_polar": false, "nearest_neighbours_Å": {"Cu–F": 1.92, "Zn–F": 1.96}, "neighbours": {"Cu": "6 F (2 at 1.92 and 4 at 2.08 Å) [CuF₆ octahedron, angles 78 to 102°]", "Zn": "6 F (2 at 1.96, 2 at 2.04 and 2 at 2.10 Å) [ZnF₆ octahedron, angles 79 to 101°]", "F1": "1 Cu at 1.92 Å and 2 Zn at 2.10 Å", "F2": "2 Zn at 1.96 and 2.04 Å and 1 Cu at 2.08 Å"}, "shortest_distances_of_other_pairs_Å": {"Cu–Zn": 3.19, "Zn–Zn": 3.22}, "lowest_mixture_of_other_formulas": [{"formula": "ZnF2", "space_group": "P4_2/mnm", "share_of_atoms": 0.667, "formation_energy_eV_per_atom": -2.591, "structure_is_from": "the Materials Project"}, {"formula": "CuF2", "space_group": "P2_1/c", "share_of_atoms": 0.333, "formation_energy_eV_per_atom": -1.833, "structure_is_from": "the Materials Project"}], "energy_above_that_mixture_meV_per_atom": 20}, "structure": {"cell": {"a": 4.616, "c": 9.605}, "sites": [["Cu", "2a", 0, 0, 0], ["Zn", "4e", 0, 0, 0.3324], ["F", "4f", 0.2939, 0.2939, 0], ["F", "8j", 0.3005, 0.3005, 0.3315]], "relaxed_in": "r²SCAN", "before_relaxation": {"source": "a calculated one from the Alexandria database", "space_group": "P4_2/mnm", "cell": {"a": 4.753, "c": 9.583}, "sites": [["Cu", "2a", 0, 0, 0], ["Zn", "4e", 0, 0, 0.3333], ["F", "4f", 0.3012, 0.3012, 0], ["F", "8j", 0.3037, 0.3037, 0.3334]]}}, "notes_on_the_results": {"notes": ["In a separate calculation of its elastic constants at 0 K, a strain lowered the structure's energy, so it came out mechanically unstable. These values are for it undistorted.", "Through its 6 F, Cu shares edges with 2 Zn, and corners with 8 Zn. Through its 6 F, Zn shares edges with 1 Cu and 1 Zn, and corners with 4 Cu and 4 Zn (Zn–F–Zn 130°).", "The relaxed crystal is itself among the listed phases, one from Alexandria.", "Without a U, the gap in r²SCAN of a compound with moments on an open d shell can be several times too narrow."]}, "run_times": {"relaxation_and_ground_state": ["The learned potential PET-MAD, first guess at the structure, which DFT may not use (18 atoms): 17 s on 4 vCPUs (AMD EPYC).", "r²SCAN single point, 7 runs (18 atoms): from 13 s (100 k-points, light settings) to 23 s (192 k-points, spin-polarised) on 4 vCPUs (AMD EPYC), summing to 2.1 min.", "r²SCAN single point, 6 runs (spin-polarised): from 11 s (18 atoms, 256 k-points) to 35 s (36 atoms, 96 k-points) on 16 vCPUs (AMD EPYC), summing to 2.2 min.", "r²SCAN relaxation (18 atoms, 100 k-points, spin-polarised, 5 steps): 13 s on 16 vCPUs (AMD EPYC).", "r²SCAN single point with band energies, 2 runs (36 atoms, 96 k-points, spin-polarised): 73 s (bands at 52 k-points) and 82 s (bands at 17 k-points) on 16 vCPUs (AMD EPYC).", "Together these used 89 vCPU-minutes."]}}